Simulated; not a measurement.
{"material": "amorphous Co₆₃Ni₂₃Nb₁₄", "nominal_atomic_percent": {"Co": 63.0, "Nb": 14.0, "Ni": 23.0}, "how_its_cells_were_made": "The learned potential PET-OMat-S 1.0 cooled 4 melts of about 100 atoms (starting temperature 1800 to 2000 K) at 15 to 140 K/ps, with its pressure corrected to DFT's, to 45% of their starting temperature, and then to 300 K in a few ps. VASP, in r²SCAN at one k-point, with collinear spin from a ferromagnetic start, then relaxed each glass's atoms and volume at 0 K. So fast a quench leaves more disorder than a real glass has, and the composition may really crystallise or unmix.", "cell": "Number 2 of 3. One cell's values scatter about the glass's.", "atoms_in_the_cell": {"Co": 64, "Nb": 14, "Ni": 23}, "structure": {"method": "A learned potential's quench, relaxed in r²SCAN by VASP.", "cubic_cell_side_angstrom": 10.61, "positions_angstrom": {"Co": [[5.07, 10.08, 2.31], [3.46, 5.62, 1.12], [0.67, 9.64, 4.08], [4.73, 3.24, 4.97], [5.13, 4.62, 3.21], [3.97, 1.68, 6.86], [5.47, 7.47, 1.85], [4.74, 3.89, 7.23], [6.8, 0.05, 9.62], [5.85, 6.57, 10.27], [3.54, 7.17, 9.72], [5.56, 8.54, 8.41], [2.55, 0.92, 8.83], [3.03, 3.93, 2.75], [2.86, 5.63, 7.66], [10.35, 7.4, 4.3], [4.2, 4.81, 9.54], [8.04, 7.27, 0.89], [3.15, 9.04, 8.24], [1.59, 6.17, 2.84], [9.58, 8.63, 7.74], [10.13, 6.61, 1.64], [10.02, 6.53, 6.94], [7.29, 3.44, 6.43], [6.38, 5.41, 6.08], [3.25, 8.07, 1.69], [1.45, 6.92, 0.4], [1.86, 5.1, 9.8], [1.36, 2.11, 2.41], [5.78, 7.82, 6.07], [6.16, 6.51, 4.04], [6.41, 4.32, 8.66], [2.21, 9.17, 10.4], [7.98, 7.66, 5.59], [10.24, 4.35, 10.15], [7.0, 9.34, 1.03], [4.56, 8.63, 4.19], [10.11, 2.37, 0.84], [10.29, 0.4, 6.72], [10.03, 5.09, 3.64], [9.83, 6.54, 9.39], [6.58, 9.97, 4.85], [0.83, 8.47, 6.28], [3.92, 1.85, 2.22], [9.23, 8.9, 2.37], [0.95, 9.96, 8.35], [0.95, 0.56, 0.19], [6.17, 1.52, 5.6], [0.42, 1.29, 4.54], [4.73, 0.13, 8.69], [8.39, 6.66, 3.27], [2.74, 2.02, 4.42], [10.39, 0.34, 2.33], [9.73, 2.72, 3.16], [4.16, 5.66, 5.53], [3.38, 7.72, 6.41], [0.94, 8.44, 2.13], [8.69, 5.45, 5.54], [1.56, 1.8, 6.69], [7.03, 8.5, 3.25], [4.49, 0.54, 4.34], [3.8, 6.44, 3.41], [4.88, 9.04, 0.03], [9.29, 0.08, 8.91]], "Nb": [[2.5, 2.85, 0.28], [7.7, 0.51, 2.86], [2.44, 10.3, 5.76], [1.45, 5.98, 5.53], [7.54, 3.88, 3.89], [7.42, 10.05, 7.25], [10.21, 8.85, 10.51], [0.22, 2.25, 8.8], [7.57, 6.64, 8.01], [7.92, 2.51, 9.78], [5.47, 3.73, 0.84], [9.17, 9.64, 4.97], [2.48, 10.47, 2.52], [10.07, 3.37, 5.94]], "Ni": [[3.66, 0.49, 0.28], [7.89, 5.15, 10.26], [8.92, 4.41, 8.08], [5.02, 6.34, 7.85], [2.28, 8.06, 4.22], [7.73, 2.62, 1.6], [1.17, 3.79, 4.1], [1.29, 7.4, 8.47], [5.96, 1.18, 0.83], [8.51, 1.49, 5.11], [6.84, 5.49, 1.81], [0.84, 4.4, 1.58], [2.56, 3.81, 6.03], [5.93, 2.16, 3.15], [0.69, 4.71, 7.79], [9.02, 4.53, 1.63], [4.8, 9.95, 6.48], [4.66, 2.4, 9.45], [6.26, 1.8, 7.91], [8.73, 0.34, 0.58], [8.63, 1.89, 7.51], [7.87, 8.55, 9.51], [2.63, 3.28, 8.35]]}}, "density": {"method": "The volume that VASP's r²SCAN gave after the learned potential's quench.", "known_error": "Against 31 measured amorphous metals it was 3% high on average, and its root-mean-square error in a change was 9%.", "g_per_cm3": 8.93}}